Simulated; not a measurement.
{"title": "Selective deposition: H₂ [hydrogen] on what Ru(EtCp)₂ [bis(ethylcyclopentadienyl)ruthenium] leaves on Cu₂O(100) with 5.6 bridging OH per nm² (a model of copper's native oxide)", "notation": "A star marks what is bound to the surface. EtCp is ethylcyclopentadienyl. Where an atom is called the face's, it may be the fragment's.", "series": [{"series": "Selective deposition: H₂ [hydrogen] on what Ru(EtCp)₂ [bis(ethylcyclopentadienyl)ruthenium] leaves on each surface", "what_changes": "the surface"}, {"series": "Selective deposition: H₂ [hydrogen] on what each precursor leaves on Cu₂O(100) with 5.6 bridging OH per nm² (a model of copper's native oxide)", "what_changes": "the precursor"}, {"series": "Selective deposition: each co-reactant on what Ru(EtCp)₂ [bis(ethylcyclopentadienyl)ruthenium] leaves on Cu₂O(100) with 5.6 bridging OH per nm² (a model of copper's native oxide)", "what_changes": "the co-reactant"}], "method": {"slab": "The slab was cut from the bulk crystal, with 4 planes of Cu, and an H on each outer O of both sides, so that every Cu is Cu(I) with two bonds. The whole slab was relaxed, and its lower half then held. Three anneals of 1.5 ps from 550 K in r²SCAN+rVV10 found no lower form. It carries the product of the fastest first reaction that was found, Ru(EtCp)₂ → C₁₄H₁₇Ru* + H*, by C–H scission, and then H₂O leaves to the gas, taking the face's OH with it. For this record DFT relaxed all but the 56 held atoms of the slab's 150 (Cu₆₄RuC₁₄H₃₂O₃₉), in a periodic cell of 11.96 by 11.96 Å at 90° (1.43 nm²) that is 30 Å high.", "dft": "Plane-wave PAW DFT, with a cutoff of 540 eV (around which the plane waves fade out), the Γ point alone, Gaussian smearing of 0.01 eV and a dipole correction. Each gas is one molecule in a box, at the same cutoff. Structures were converged on r²SCAN+rVV10's own forces, to 0.03 eV/Å unless a doubt says otherwise, by our optimiser, in which a learned potential only chooses the next point. Each energy is then a single point with a search for lower electronic states, magnetic ones included. The values in HSE06-D3(BJ), optB88-vdW and rev-vdW-DF2 are such single points on r²SCAN+rVV10's structures, and not those methods' own minima or saddles. ωB97M-V was run only where r²SCAN+rVV10 gives the slab a gap of over 1.2 eV in all the states concerned.", "search_for_poses": "The bound state is the lowest unreacted one that the searches for reactions met, so only places near the reacting sites were tried.", "search_for_reactions": "The sorts of reaction were chosen by rule, from the molecule's groups and the face's sites. Each was searched with the potential PET-MAD (PET-MAD-S 1.6, learned from r²SCAN without spin), with D3(BJ) added, from many docked starts at a few sites of each kind, by climbing from half-made bonds and by driving them. A second search with a learned potential proposed further paths. DFT followed the likeliest paths of the likeliest sorts, going by their tops and by how firmly their products are held. A product is its own path's, and a lower one may lie at another site. A saddle has a negative curvature in DFT, and was followed down on both sides. No barrier was searched for between the gas, the bound state and a path's own start. A lower path, or another reaction altogether, may exist.", "warnings": "The optimiser's points go through the program's interface for dynamics, which can warn of a trajectory's energy whenever the search jumps to an unrelated structure. A real change of electronic state at a given structure shows against its single point, and is then listed as a doubt.", "states": "All of these are r²SCAN+rVV10's, unless a key names another method. An atom's number is its place in the cell, and a bonded neighbour is any atom within about 1.3 times the sum of the covalent radii, which at a saddle can be a mere contact. Energies count from the surface before the step, with any arriving gas far away. An imaginary wavenumber is from DFT's curvature along a direction that the optimiser's model gave, so its size is a lower limit. A slab's gap and edges are those of the whole thin slab at its k-points, surface states and underside included, so they aren't the material's own. Where a molecule has no bound empty level, its LUMO is a state of its box. The dipole is the whole cell's, and is positive where its positive end is on top. Lists of vibrations hold the other atoms still, and so can give a smaller imaginary one. Positions are those of the molecule and the atoms that hold it, with the vacuum along +z."}, "known_errors": ["This method's transition states missed our check against measurements: r²SCAN+rVV10 put 18 of 19, mostly of small molecules on silicon and metals, lower against the gas than experiments do, and was off by 0.38 eV on average (76% of their mean size, or 3.7 decades in a rate at 250 °C), and rev-vdW-DF2 by 0.30 eV (59%). A second check judged r²SCAN+rVV10's mean errors by pass marks that we fixed beforehand. Its measurements are mostly of small molecules, and its desorptions mostly of weakly bound ones, near 200 K. The 55 free-energy barriers to desorption from metals were 22% off, mostly too high, which passes, but is no better than guessing one value for all (rev-vdW-DF2 was 30% off, mostly too low, and misses). Without Au and Ag r²SCAN+rVV10's error is 32%, which would miss. The 31 on bare oxides and graphite were 18% off, which passes (rev-vdW-DF2 was 29% off, and misses). The 20 prefactors of desorption were 1.5 decades off, mostly too high, which only just passes, but is no better than guessing one value for all. The 16 free-energy barriers to a first reaction on metals were 26% off, mostly too low, which misses (rev-vdW-DF2 was 26% off, mostly too low, and misses). The 14 free-energy barriers to a layer's decomposition on metals were 51% off, mostly too high, which misses, and is no better than guessing one value for all (rev-vdW-DF2 was 50% off, and misses). The worst was four times too high, in a perfect layer that left its fragments no free site, and 3 more layers gave no value. The 10 chances that a precursor reacts at a collision were 4.2 decades off, too high in 8, which misses, and is no better than guessing one value for all (rev-vdW-DF2 was 4.0 decades off, too high in 8, and misses). About half of those references are our estimates from the dose that saturates a face, whereas the calculation is for its best site. The 12 chances that H₂ or CH₄ reacts at a collision with a metal were 1.6 decades off, too high in 12, which passes (rev-vdW-DF2 was 1.0 decades off, too high in 10, and passes). The 43 full layers' densities were 27% off, which misses. On metals the outcome was right for 42 of 43 molecules that react on heating, and 18 of 27 that leave whole, which misses. Another 5 of its slowest cases hadn't ended. No rate was checked for a precursor of Mo, Ru or Hf, on a native oxide, or for any precursor on a layer.", "In r²SCAN+rVV10, 39 bound states moved by 0.02 eV on average (1% of the binding), and by 0.2 eV at most. The tops of 34 fastest reactions moved by 0.11 eV (11% of the barrier): four were lower by 0.1 to 0.5 eV, and three were higher, the worst by 0.8 and 1.2 eV. Once a slower reaction's top fell by 0.5 eV, which made it the fastest. Both searches share their potentials and their rules for sites, so they can miss the same path.", "Outside the rates, energies are electronic ones, extrapolated to no smearing, with no zero-point, thermal or entropy terms and no spin–orbit coupling. They hold for this slab and coverage, and the slab's size wasn't varied for this case.", "The face is one ideal slab, without steps, defects or impurities other than any that its description names, and it carries one such molecule in each cell.", "These are calculated steps on ideal slabs, and no forecast of whether or where a film grows, even where the methods agree. A rule that we built on such steps called 22 of 50 published cases of selective deposition rightly (44%), where always saying “no selectivity” gets 25."], "doubts": ["A real native oxide is disordered, can have Cu(II) at its top, and has the metal beneath it. This slab has none of those, and no Cu that lacks a bond.", "The fragment is taken as given. By r²SCAN+rVV10 at 250 °C and 10 Pa it forms at 10^-4.7 s⁻¹ for each site. That first reaction has doubts of its own."], "binding": {"reference": "The binding counts from another form of the surface, 0.06 eV below the prepared one in r²SCAN+rVV10, which was met in this search, so that the surface's own rearrangement isn't taken for binding. “The surface alone” below is that form, whose levels and dipole can differ from the prepared one's.", "value": {"quantity": "adsorption energy, which is negative where it binds. With its sign turned it's the barrier to desorption, if none lies in the way of adsorption", "eV": {"r²SCAN+rVV10": -0.1, "HSE06-D3(BJ)": -0.13, "optB88-vdW": -0.13, "rev-vdW-DF2": -0.1}, "agreement": "The slab's 4 methods with dispersion agree on the sign, and span 0.03 eV, or 30% of r²SCAN+rVV10's value."}, "held_by": "no bond or hydrogen bond, going by distances", "shortest_distances_Å": {"its H to the face's O": 2.5}, "states": {"the surface alone": {"bonded_neighbours_Å": {"O103": "H118 0.97, Cu88 1.85, Cu96 1.85", "H115": "O100 0.97"}, "bader_charges_e": {"O103": -1.17, "H115": 0.56}, "gap_eV": {"r²SCAN+rVV10": 1.17, "HSE06-D3(BJ)": 2.41}, "band_edges_from_the_vacuum_eV": {"r²SCAN+rVV10": {"highest_filled": -3.74, "lowest_empty": -2.57}, "HSE06-D3(BJ)": {"highest_filled": -4.52, "lowest_empty": -2.11}}, "dipole_e_Å": 0.35}, "the free molecule": {"bonded_neighbours_Å": {"H151": "H152 0.74", "H152": "H151 0.74"}, "bader_charges_e": {"H151": 0.0, "H152": 0.0}, "homo_lumo_gap_eV": {"r²SCAN+rVV10": 10.91, "HSE06-D3(BJ)": 11.49}}, "the bound molecule": {"bonded_neighbours_Å": {"O103": "H118 0.97, Cu96 1.85, Cu88 1.85", "H115": "O100 0.96", "H151": "H152 0.75", "H152": "H151 0.75"}, "bader_charges_e": {"O103": -1.17, "H115": 0.57, "H151": -0.04, "H152": 0.03, "sum over the atoms from the gas": 0.0}, "gap_eV": {"r²SCAN+rVV10": 1.17, "HSE06-D3(BJ)": 2.42}, "dipole_e_Å": 0.35}}, "vibrations": {"method": "r²SCAN+rVV10, harmonic, with imaginary wavenumbers written as negative", "moving_atoms": "H2", "zero_point_energy_less_the_reactants_eV": 0.06, "wavenumbers_per_cm": [4337, 391, 285, 191, 158, 96]}, "positions_Å": "Cu88 -0.10 4.44 13.77; Cu96 0.03 1.64 13.89; O100 -3.02 5.98 15.00; O103 -0.08 3.09 15.04; H115 -2.24 5.96 15.57; H118 0.74 3.24 15.55; H151 -1.60 4.65 17.43; H152 -1.32 4.22 16.89"}, "reactions": [{"sort": "transfer of its hydrogen to the fragment's EtCp", "equation": "Ru(EtCp)(C₇H₈)* + H₂ → RuH(C₇H₈)* + EtCpH", "reacting_bonds": {"where_the_path's_search_began": "at the grafted Ru, with the molecule's hydrogen going straight to the EtCp", "bonds_to_form": ["H152–C120", "Ru119–H151"], "bonds_to_break": ["H151–H152"], "bonds_free_to_break_or_stay": ["Ru119–C120", "Ru119–C121", "Ru119–C124", "Ru119–C125", "Ru119–C126"]}, "outcome": "Three saddles were found on the path.", "doubts": ["Some of these results are doubtful; see the notes after them."], "reference": "Its energies count from another form of the surface, 0.06 eV below the prepared one in r²SCAN+rVV10.", "values": [{"quantity": "barrier, from the bound molecule to the highest saddle", "eV": {"r²SCAN+rVV10": 1.85, "HSE06-D3(BJ)": 1.95, "optB88-vdW": 1.83, "rev-vdW-DF2": 1.82}, "agreement": "The slab's 4 methods with dispersion span 0.13 eV, or 7% of r²SCAN+rVV10's value."}, {"quantity": "energy of the highest saddle, from the reactants apart", "eV": {"r²SCAN+rVV10": 1.75, "HSE06-D3(BJ)": 1.82, "optB88-vdW": 1.7, "rev-vdW-DF2": 1.71}, "agreement": "The slab's 4 methods with dispersion agree on the sign, and span 0.12 eV, or 7% of r²SCAN+rVV10's value."}, {"quantity": "reaction energy with all the products on the surface, from the reactants apart", "eV": {"r²SCAN+rVV10": 1.64, "HSE06-D3(BJ)": 1.69, "optB88-vdW": 1.57, "rev-vdW-DF2": 1.61}, "agreement": "The slab's 4 methods with dispersion agree on the sign, and span 0.12 eV, or 7% of r²SCAN+rVV10's value."}, {"quantity": "reaction energy with the by-product in the gas, from the reactants apart", "eV": {"r²SCAN+rVV10": 2.47, "HSE06-D3(BJ)": 2.79, "optB88-vdW": 2.52, "rev-vdW-DF2": 2.43}, "agreement": "The slab's 4 methods with dispersion agree on the sign, and span 0.36 eV, or 15% of r²SCAN+rVV10's value."}, {"quantity": "desorption energy of the by-product, which includes the surface's relaxation afterwards, with no barrier searched for", "eV": {"r²SCAN+rVV10": 0.83, "HSE06-D3(BJ)": 1.1, "optB88-vdW": 0.95, "rev-vdW-DF2": 0.82}, "agreement": "The slab's 4 methods with dispersion agree on the sign, and span 0.28 eV, or 34% of r²SCAN+rVV10's value."}], "notes": ["The search met a form of the surface 0.06 eV below the one that it began from, and energies count from the lower. A state that doesn't share that form may be too high by about as much."], "states": [{"state": "the path's start", "is": "a minimum", "energy_eV": -0.1, "lengths_Å": {"H152–C120": 5.44, "Ru119–H151": 4.52, "H151–H152": 0.75, "Ru119–C120": 2.2, "Ru119–C121": 2.19, "Ru119–C124": 2.16, "Ru119–C125": 2.18, "Ru119–C126": 2.21}, "bonded_neighbours_Å": {"Ru119": "10 C at 2.16 to 2.25", "C120": "H127 1.08, C121 1.43, C126 1.43, Ru119 2.20", "C121": "C120 1.43, C124 1.43, C122 1.49, Ru119 2.19", "C124": "H133 1.08, C125 1.43, C121 1.43, Ru119 2.16", "C125": "H134 1.08, C126 1.43, C124 1.43, Ru119 2.18", "C126": "H135 1.08, C125 1.43, C120 1.43, Ru119 2.21", "H151": "H152 0.75", "H152": "H151 0.75"}, "bader_charges_e": {"Ru119": 0.64, "C120": -0.14, "C121": -0.09, "C124": -0.12, "C125": -0.11, "C126": -0.14, "H151": -0.04, "H152": 0.03, "sum over the atoms from the gas": 0.0}, "gap_eV": {"r²SCAN+rVV10": 1.17, "HSE06-D3(BJ)": 2.42}, "dipole_e_Å": 0.35}, {"state": "saddle 1", "is": "a saddle", "energy_eV": 1.61, "lengths_Å": {"H152–C120": 3.14, "Ru119–H151": 1.95, "H151–H152": 0.79, "Ru119–C120": 2.3, "Ru119–C121": 2.15, "Ru119–C124": 2.34, "Ru119–C125": 2.88, "Ru119–C126": 2.84}, "angles_deg": {"H151–H152–C120": 98, "Ru119–C120–H152": 39, "H152–H151–Ru119": 82, "C120–Ru119–H151": 103, "C121–Ru119–H151": 113, "C124–Ru119–H151": 80, "C125–Ru119–H151": 61, "C126–Ru119–H151": 73}, "imaginary_wavenumber_per_cm": 312, "bonded_neighbours_Å": {"Ru119": "H151 1.95, H152 2.00, 8 C at 2.13 to 2.34", "C120": "H127 1.08, C121 1.43, C126 1.46, Ru119 2.30", "C121": "C124 1.43, C120 1.43, C122 1.50, Ru119 2.15", "C124": "H133 1.08, C121 1.43, C125 1.45, Ru119 2.34", "C125": "H134 1.08, C126 1.37, C124 1.45", "C126": "H135 1.08, C125 1.37, C120 1.46", "H151": "H152 0.79, Ru119 1.95", "H152": "H151 0.79, Ru119 2.00"}, "bader_charges_e": {"Ru119": 0.66, "C120": -0.17, "C121": -0.1, "C124": -0.14, "C125": -0.05, "C126": -0.09, "H151": -0.01, "H152": -0.03}, "gap_eV": {"r²SCAN+rVV10": 1.17, "HSE06-D3(BJ)": 2.4}, "dipole_e_Å": 0.2}, {"state": "intermediate 1", "is": "a minimum", "energy_eV": 1.54, "lengths_Å": {"H152–C120": 2.75, "Ru119–H151": 1.72, "H151–H152": 0.88, "Ru119–C120": 2.34, "Ru119–C121": 2.15, "Ru119–C124": 2.37, "Ru119–C125": 3.02, "Ru119–C126": 3.0}, "other_bonds_since_the_reactants": "Ru119–H152 formed"}, {"state": "saddle 2", "is": "a saddle", "energy_eV": 1.64, "lengths_Å": {"H152–C120": 2.5, "Ru119–H151": 1.59, "H151–H152": 1.31, "Ru119–C120": 2.34, "Ru119–C121": 2.15, "Ru119–C124": 2.33, "Ru119–C125": 3.02, "Ru119–C126": 3.02}, "angles_deg": {"H151–H152–C120": 101, "Ru119–C120–H152": 38, "H152–H151–Ru119": 66, "C120–Ru119–H151": 99, "C121–Ru119–H151": 106, "C124–Ru119–H151": 73, "C125–Ru119–H151": 57, "C126–Ru119–H151": 71}, "imaginary_wavenumber_per_cm": 426, "bonded_neighbours_Å": {"Ru119": "H152 1.59, H151 1.59, 8 C at 2.15 to 2.35", "C120": "H127 1.08, C121 1.43, C126 1.48, Ru119 2.34", "C121": "C120 1.43, C124 1.43, C122 1.50, Ru119 2.15", "C124": "H133 1.08, C121 1.43, C125 1.47, Ru119 2.33", "C125": "H134 1.08, C126 1.35, C124 1.47", "C126": "H135 1.08, C125 1.35, C120 1.48", "H151": "Ru119 1.59", "H152": "Ru119 1.59"}, "bader_charges_e": {"Ru119": 0.66, "C120": -0.15, "C121": -0.11, "C124": -0.12, "C125": -0.04, "C126": -0.06, "H151": -0.05, "H152": -0.1}, "gap_eV": {"r²SCAN+rVV10": 1.17, "HSE06-D3(BJ)": 2.41}, "dipole_e_Å": 0.22}, {"state": "intermediate 2", "is": "a minimum", "energy_eV": 1.54, "lengths_Å": {"H152–C120": 2.38, "Ru119–H151": 1.58, "H151–H152": 1.85, "Ru119–C120": 2.35, "Ru119–C121": 2.14, "Ru119–C124": 2.29, "Ru119–C125": 3.0, "Ru119–C126": 3.03}, "other_bonds_since_the_reactants": "Cu89–H152 and Ru119–H152 formed"}, {"state": "saddle 3", "is": "a saddle", "energy_eV": 1.75, "lengths_Å": {"H152–C120": 1.59, "Ru119–H151": 1.59, "H151–H152": 2.01, "Ru119–C120": 2.33, "Ru119–C121": 2.08, "Ru119–C124": 2.26, "Ru119–C125": 3.02, "Ru119–C126": 3.09}, "angles_deg": {"H151–H152–C120": 103, "Ru119–C120–H152": 46, "H152–H151–Ru119": 54, "C120–Ru119–H151": 90, "C121–Ru119–H151": 108, "C124–Ru119–H151": 78, "C125–Ru119–H151": 57, "C126–Ru119–H151": 64}, "imaginary_wavenumber_per_cm": 663, "bonded_neighbours_Å": {"Ru119": "H151 1.59, H152 1.68, 8 C at 2.08 to 2.33", "C120": "H127 1.09, C121 1.45, C126 1.49, Ru119 2.33", "C121": "C124 1.43, C120 1.45, C122 1.50, Ru119 2.08", "C124": "H133 1.08, C121 1.43, C125 1.48, Ru119 2.26", "C125": "H134 1.08, C126 1.35, C124 1.48", "C126": "H135 1.08, C125 1.35, C120 1.49", "H151": "Ru119 1.59", "H152": "Ru119 1.68"}, "bader_charges_e": {"Ru119": 0.66, "C120": -0.09, "C121": -0.11, "C124": -0.13, "C125": -0.03, "C126": -0.05, "H151": -0.18, "H152": -0.09}, "gap_eV": {"r²SCAN+rVV10": 1.17, "HSE06-D3(BJ)": 2.41}, "dipole_e_Å": 0.21}, {"state": "the path's end", "is": "a minimum", "energy_eV": 1.64, "lengths_Å": {"H152–C120": 1.22, "Ru119–H151": 1.61, "H151–H152": 2.22, "Ru119–C120": 2.4, "Ru119–C121": 2.06, "Ru119–C124": 2.24, "Ru119–C125": 3.06, "Ru119–C126": 3.19}, "bonded_neighbours_Å": {"Ru119": "H151 1.61, H152 1.88, 8 C at 2.06 to 2.40", "C120": "H127 1.09, H152 1.22, C121 1.50, C126 1.51, Ru119 2.40", "C121": "C124 1.43, C120 1.50, C122 1.50, Ru119 2.06", "C124": "H133 1.08, C121 1.43, C125 1.48, Ru119 2.24", "C125": "H134 1.08, C126 1.34, C124 1.48", "C126": "H135 1.08, C125 1.34, C120 1.51", "H151": "Ru119 1.61", "H152": "C120 1.22, Ru119 1.88"}, "bader_charges_e": {"Ru119": 0.65, "C120": -0.06, "C121": -0.11, "C124": -0.12, "C125": -0.02, "C126": -0.06, "H151": -0.22, "H152": -0.04}, "gap_eV": {"r²SCAN+rVV10": 1.17, "HSE06-D3(BJ)": 2.41}, "dipole_e_Å": 0.15, "other_bonds_since_the_reactants": "Ru119–H152 formed"}, {"state": "the surface after the step", "is": "a minimum", "lengths_Å": {"Ru119–H151": 1.79}, "bonded_neighbours_Å": {"Ru119": "H151 1.79, C136 2.12, C142 2.14, C141 2.16, C140 2.16, C137 2.17, O99 2.22", "H151": "Cu83 1.60, Ru119 1.79"}, "bader_charges_e": {"Ru119": 0.56, "H151": -0.32}, "gap_eV": {"r²SCAN+rVV10": 1.07, "HSE06-D3(BJ)": 2.13}, "band_edges_from_the_vacuum_eV": {"r²SCAN+rVV10": {"highest_filled": -3.94, "lowest_empty": -2.87}, "HSE06-D3(BJ)": {"highest_filled": -4.59, "lowest_empty": -2.46}}, "dipole_e_Å": 0.18, "other_bonds_since_the_reactants": "Cu83–H151 and O99–Ru119 formed, and Cu67–Cu83 parted"}, {"state": "the leaving gas", "is": "a molecule of C₇H₁₀", "lengths_Å": {"H152–C120": 1.1}, "bonded_neighbours_Å": {"C120": "H127 1.10, H152 1.10, C126 1.50, C121 1.50", "C121": "C124 1.35, C122 1.49, C120 1.50", "C124": "H133 1.08, C121 1.35, C125 1.46", "C125": "H134 1.08, C126 1.35, C124 1.46", "C126": "H135 1.08, C125 1.35, C120 1.50", "H152": "C120 1.10"}, "bader_charges_e": {"C120": 0.01, "C121": -0.04, "C124": -0.05, "C125": -0.04, "C126": -0.05, "H152": 0.02}, "homo_lumo_gap_eV": {"r²SCAN+rVV10": 3.97, "HSE06-D3(BJ)": 4.78}}], "vibrations_at_its_top": {"method": "r²SCAN+rVV10, harmonic, with imaginary wavenumbers written as negative", "moving_atoms": "C7H11", "zero_point_energy_less_the_reactants_eV": 0.07, "wavenumbers_per_cm": [3222, 3193, 3159, 3139, 3097, 3091, 3068, 3027, 3013, 2026, 1821, 1576, 1497, 1488, 1464, 1445, 1388, 1373, 1334, 1321, 1280, 1232, 1194, 1122, 1081, 1068, 1048, 1003, 976, 955, 915, 900, 859, 828, 820, 790, 757, 735, 708, 619, 580, 459, 377, 353, 284, 248, 221, 219, 141, 126, 106, 70, 50, -695]}, "positions_Å": {"saddle 3": "Ru119 2.71 4.57 17.05; C120 3.62 2.43 16.87; C121 4.11 3.30 17.93; C122 5.53 3.72 18.12; C123 6.41 2.53 18.51; C124 3.04 3.29 18.88; C125 2.26 2.06 18.66; C126 2.62 1.51 17.48; H127 4.27 2.16 16.05; H128 5.92 4.17 17.20; H129 5.58 4.49 18.90; H130 6.04 2.06 19.43; H131 7.44 2.84 18.68; H132 6.41 1.78 17.72; H133 3.10 3.79 19.84; H134 1.46 1.72 19.31; H135 2.16 0.68 16.96; H151 1.27 3.93 17.27; H152 2.65 3.30 15.96", "the surface after the step": "Cu83 3.37 2.06 14.56; O99 6.19 3.07 15.24; Ru119 4.28 3.99 15.90; C136 3.30 4.92 17.53; C137 4.58 5.56 17.37; C140 4.60 6.12 16.06; C141 3.34 5.86 15.37; C142 2.53 5.13 16.34; H151 3.66 2.33 16.11"}, "notes_on_the_results": {"doubts": ["As the surface before the step was relaxed, Ru119–C125 and Ru119–C126 formed, so it may differ from its description."]}}], "rates": {"about": "Rates are by transition-state theory, from each named method's energies on r²SCAN+rVV10's structures, with a value for each temperature. The spread is the range of the methods' logarithms. rev-vdW-DF2 and optB88-vdW are close kin, so their agreement shows little. Gases are ideal, with their translation, rigid rotation, symmetry number and spin. Calculated vibrations are r²SCAN+rVV10's harmonic ones, of the whole molecule and of the surface's light atoms that it engages. A small imaginary one counts as real, and any under 50 cm⁻¹ is raised to that. Every site is taken to cover 0.2 nm², to match the calculated one, to ignore its neighbours and to trap each molecule that strikes it while it's empty. Desorption follows from that by detailed balance. “At once” marks a constant over kT/h, about 10¹³ s⁻¹, where this theory fails and no spread is given. A reaction's rate is how fast an unreacted site is converted for good, if that were its only reaction. A product can fall back until its by-product leaves, or until a further step uses it up, which is assumed to take a second. Only the time that a site spends unreacted is counted, so a rate can exceed that step's. The rate includes the wait for a molecule, so it can't exceed the collisions, and methods that all reach that limit may still differ on the barrier. Tunnelling, other conformers and a weakly bound molecule's free gliding are left out, so the spread isn't the whole error. These are single steps on an ideal face, and not rates of growth.", "celsius": [150, 250, 350, 450], "gas_pressure_Pa": 10, "log10_collisions_with_a_site_per_second": [5.3, 5.2, 5.2, 5.1], "the_whole_molecule": {"vibrations": "calculated", "entropy_of_adsorption_J_per_mol_K_at_250_C_and_1_bar": -80, "desorption": {"log10_rate_constant_per_second": {"r²SCAN+rVV10": ["at once", "at once", 13.1, 13.1], "rev-vdW-DF2": ["at once", "at once", 13.1, 13.0], "optB88-vdW": [12.7, 12.8, 12.8, 12.8], "HSE06-D3(BJ)": [12.7, 12.8, 12.8, 12.8], "spread": [null, null, 0.3, 0.3]}}, "log10_share_of_sites_taken_if_it_did_not_react": {"r²SCAN+rVV10": [-7.8, -7.9, -7.9, -7.9], "rev-vdW-DF2": [-7.8, -7.8, -7.9, -7.9], "optB88-vdW": [-7.4, -7.6, -7.7, -7.7], "HSE06-D3(BJ)": [-7.4, -7.6, -7.6, -7.7], "spread": [0.4, 0.3, 0.3, 0.2]}}, "reactions": [{"equation": "Ru(EtCp)(C₇H₈)* + H₂ → RuH(C₇H₈)* + EtCpH", "vibrations": "calculated", "over_its_transition_state_from_the_bound_molecule": {"log10_prefactor_per_second_at_250_C": 11.1, "arrhenius_activation_energy_eV_at_250_C": {"r²SCAN+rVV10": 1.8, "rev-vdW-DF2": 1.76, "optB88-vdW": 1.78, "HSE06-D3(BJ)": 1.9}, "log10_rate_constant_per_second": {"r²SCAN+rVV10": [-10.3, -6.2, -3.4, -1.4], "rev-vdW-DF2": [-9.9, -5.9, -3.2, -1.2], "optB88-vdW": [-10.1, -6.0, -3.3, -1.3], "HSE06-D3(BJ)": [-11.6, -7.2, -4.3, -2.2], "spread": [1.7, 1.3, 1.1, 1.0]}}, "log10_reverse_rate_constant_per_second": {"r²SCAN+rVV10": [12.6, 12.7, 12.8, 12.9], "rev-vdW-DF2": [12.6, 12.8, 12.9, 13.0], "optB88-vdW": [12.4, 12.6, 12.7, 12.8], "HSE06-D3(BJ)": [12.3, 12.5, 12.7, 12.8], "spread": [0.3, 0.3, 0.2, 0.2]}, "desorption_of_its_by_product": {"log10_prefactor_per_second_at_250_C": 18.7, "arrhenius_activation_energy_eV_at_250_C": {"r²SCAN+rVV10": 0.77, "rev-vdW-DF2": 0.76, "optB88-vdW": 0.89, "HSE06-D3(BJ)": 1.04}, "log10_rate_constant_per_second": {"r²SCAN+rVV10": [9.4, 11.2, 12.4, "at once"], "rev-vdW-DF2": [9.6, 11.3, 12.5, "at once"], "optB88-vdW": [8.1, 10.1, 11.5, 12.4], "HSE06-D3(BJ)": [6.3, 8.6, 10.2, 11.4], "spread": [3.3, 2.7, 2.3, null]}}, "log10_chance_that_a_colliding_molecule_reacts_before_it_leaves": {"r²SCAN+rVV10": [-26.5, -20.8, -17.1, -14.7], "rev-vdW-DF2": [-26.0, -20.4, -16.8, -14.4], "optB88-vdW": [-27.1, -21.3, -17.4, -14.7], "HSE06-D3(BJ)": [-30.3, -23.9, -19.5, -16.4], "spread": [4.3, 3.5, 2.7, 2.0]}, "log10_rate_per_site_per_second": {"r²SCAN+rVV10": [-21.2, -15.6, -11.9, -9.5], "rev-vdW-DF2": [-20.7, -15.2, -11.6, -9.3], "optB88-vdW": [-21.8, -16.1, -12.2, -9.6], "HSE06-D3(BJ)": [-25.0, -18.7, -14.4, -11.3], "spread": [4.3, 3.5, 2.8, 2.0]}}]}, "run_times": ["r²SCAN+rVV10 relaxation, with the learned potential PET-MAD choosing the steps, 6 runs (135 to 152 atoms): 148 to 344 s each on 16 vCPUs (AMD EPYC, Intel Xeon).", "r²SCAN+rVV10 single point, with a search for lower electronic states, 13 runs (135 to 152 atoms): 166 to 1,095 s each on 16 vCPUs (AMD EPYC, Intel Xeon).", "r²SCAN+rVV10 relaxation of a molecule in the DFT code, with the learned potential PET-MAD choosing the steps, 2 runs (2 to 17 atoms): 13 to 40 s each on 8 vCPUs (AMD EPYC, Intel Xeon).", "r²SCAN+rVV10 single point of a molecule in the DFT code, with a search for lower electronic states, 2 runs (2 to 17 atoms): 18 to 184 s each on 8 vCPUs (AMD EPYC, Intel Xeon).", "search for the step's paths with the learned potential PET-MAD and D3(BJ) (152 atoms): 4,416 s on 32 vCPUs (AMD EPYC).", "first guesses at the step's saddles with the learned potential PET-MAD and D3(BJ) (152 atoms): 312 s on 16 vCPUs (Intel Xeon).", "searches for saddles and their ends with a learned potential, and not DFT, 3 runs (152 atoms): 4 to 264 s each on one shared H100.", "turning groups about their bonds, with no energies: 3 s on 4 vCPUs (Intel Xeon).", "checks of the proposed structures with the learned potential PET-MAD and D3(BJ) (152 atoms): 3,187 s on 8 vCPUs (Intel Xeon).", "r²SCAN+rVV10 search for saddles and their ends in the DFT code, with the learned potential PET-MAD choosing the steps (152 atoms): 6,806 s on 32 vCPUs (Intel Xeon).", "r²SCAN+rVV10 search for saddles and their ends in the DFT code, with the learned potential PET-MAD choosing the steps, 2 runs (152 atoms): 662 to 1,547 s each on 16 vCPUs (AMD EPYC).", "anneals by molecular dynamics, and relaxations with a learned potential, and not DFT (135 atoms): 88 s on one shared H100.", "rev-vdW-DF2 single point of a molecule in the DFT code, with a search for lower electronic states, 2 runs (2 to 17 atoms): 10 to 29 s each on 8 vCPUs (AMD EPYC).", "optB88-vdW single point of a molecule in the DFT code, with a search for lower electronic states, 2 runs (2 to 17 atoms): 10 to 27 s each on 8 vCPUs (AMD EPYC).", "HSE06-D3(BJ) single point of a molecule in the DFT code, with a search for lower electronic states, 2 runs (2 to 17 atoms): 9 to 38 s each on 8 vCPUs (AMD EPYC).", "rev-vdW-DF2 single point, with a search for lower electronic states (150 atoms): 290 s on 16 vCPUs (Intel Xeon).", "optB88-vdW single point, with a search for lower electronic states (150 atoms): 988 s on 16 vCPUs (Intel Xeon).", "HSE06-D3(BJ) single point, with a search for lower electronic states (150 atoms): 1,126 s on 16 vCPUs (Intel Xeon).", "rev-vdW-DF2 single points on 6 structures in the DFT code, with a search for lower electronic states (152 atoms): 1,637 s on 16 vCPUs (Intel Xeon).", "optB88-vdW single points on 6 structures in the DFT code, with a search for lower electronic states (152 atoms): 942 s on 16 vCPUs (Intel Xeon).", "HSE06-D3(BJ) single points on 6 structures in the DFT code, with a search for lower electronic states (152 atoms): 13,438 s on 16 vCPUs (Intel Xeon).", "r²SCAN+rVV10 force constants by finite differences in the DFT code, 10 runs (135 to 152 atoms): 146 to 2,670 s each on 16 vCPUs (AMD EPYC, Intel Xeon).", "r²SCAN+rVV10 force constants by finite differences in the DFT code, 2 runs (2 to 17 atoms): 25 to 2,083 s each on 8 vCPUs (AMD EPYC, Intel Xeon)."]}